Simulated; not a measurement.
{"property": "hyperfine couplings of a paramagnetic defect, as ESR and ENDOR would see them", "host": "bixbyite Y₂O₃", "formula": "Y2O3", "defect": "Al on a site of Y next to an interstitial O", "symbol": "Al_Y–O_i", "charge": 1, "spin_S": "1/2", "lies_on": "site 2 of Y's 2 kinds (6 O at a mean 2.28 Å in the crystal)", "method": "Every coupling is calculated by DFT, and not measured, in the plane-wave PAW program VASP 6.6.1 (a patched build), with the tensors as in Szász, Hornos, Marsman and Gali (Phys. Rev. B 88, 075202). Each is under its method's name: the screened hybrid HSE06; DD-PBE0, an unscreened hybrid with a share of 1/ε∞ = 0.267 of exact exchange (with ε∞ from r²SCAN in our DFT code); the meta-GGA r²SCAN; or the GGA PBEsol. With less exact exchange a trapped carrier tends to spread further. The cell has 160 sites, on r²SCAN's lattice from our DFT code, with the Γ point alone, a cutoff of 400 eV and the PAW files Al_GW, O and Y_sv. The starting structure and the spin came from an earlier search over sites, shapes and spins, in r²SCAN and HSE06 in our DFT code. HSE06 relaxed it at that spin, aiming at forces under 0.05 eV/Å. Each method was then made self-consistent at that one structure and spin, from HSE06's orbitals. The contact term includes VASP's perturbative term for the core's polarisation at O, which VASP finds with a GGA's potential in every method. It leaves out the frozen core's polarisation at Al and Y. The calculation is scalar-relativistic, with no spin–orbit coupling, and so has no g shift and no orbital term. It has no vibrations either. Nuclear spins, moments and abundances are from EasySpin's table, after Stone (IAEA INDC(NDS)-0658 and 0650).", "lab_check": "For nuclei other than transition-metal guests' own, the method passed its check against 73 measured couplings of 45 centres: HSE06's median error in a coupling's size was 7%, with 65 within 30%. DD-PBE0's was 7%, r²SCAN's 10% and PBEsol's 19%. HSE06's median error in 16 measured quadrupole couplings' sizes was 8%, and 58 of 71 centres had the point group of their source's model. Signs weren't checked, and many of the measured values were read from abstracts or from others' tables. Another 8 measured centres have no finished calculation.", "known_error": "In tests in HSE06 on a few centres, the largest coupling of the atom with the most spin changed by up to 7% in a cell twice as large (5 centres, in SiC, AlN, Si₃N₄ and HfO₂), by up to 3% with a higher cutoff and finer grids (9 centres), and by under 1% when relaxed further (10). In the first two of those tests, weaker couplings changed by up to 11% and 6%. All of those were at the Γ point. For five more centres in smaller cells of InGaZnO₄, In₂O₃ and ZnO, three of them at a mean-value point, the higher cutoff and finer grids changed none by over 4%. In narrower gaps the spin reaches further, and the errors are larger: for Se⁺ in Si, in PBEsol, 512 sites on a mesh changed the nearest Si's coupling by about 20%, and a weaker one by over a factor of two. Each PAW file was tested on a few small radicals or free ions, against all-electron X2C in PySCF in the same functional, with the coupling's operator by our own code. Each isotope below has VASP's error in a for the worst test with s-like spin, and for the worst with pure p or d spin, whose a comes from polarisation alone, where there was such a test. Those errors are percentages of the all-electron HSE06 value, and a positive one lies on the side away from zero. With p or d spin, much of r²SCAN's and PBEsol's difference from HSE06 in a is this error in the core's treatment, so b and the atoms' spins compare the functionals more fairly. The field gradients weren't tested in that way. Quadrupole couplings of B, Zn, Ga, Ge and In may be somewhat off. Searching 61 defects again, with three times the random moves, found a lower state at 7 of their 183 stable charges (4%).", "definitions": "Couplings are for H = S·A·I, with the state's whole spin S, and include the sign of the isotope's magnetic moment. The isotropic part a is the contact term. The axial part b is half of the dipolar principal value of largest size, so an axial tensor has a + 2b along its axis and a − b across it. At g = 2, 28.0 MHz splits a line by 1 mT. Vzz is the electric field gradient's principal value of largest size, and η is |Vxx − Vyy|/|Vzz|. In the methods other than HSE06, b and Vzz are from the principal values whose axes lie nearest to HSE06's. An atom's spin is the net spin, in electrons, of all the space that is nearer to it than to any other atom, so a vacancy's is shared among its neighbours. The parts by angular momentum are those within its PAW sphere, which misses much of a diffuse orbital and can take in some of a neighbour's. Places are in Å from the defect's middle. They and the axes are in the Cartesian frame of the primitive cell below. A small v is a vacancy.", "notes": ["In the search this charge was never the lowest, at any Fermi level in the gap, so it would be seen only out of equilibrium, as after light or irradiation.", "The quadrupole coupling of Al may be somewhat too small, through its PAW file."], "structure_in_HSE06": {"in_words": "One O lies between the sites, with 1 O at 1.44 Å, 1 Al at 1.92 Å and 2 Y at 2.51 to 2.67 Å. One Al lies 0.40 Å from a 6-fold site of Y, with 5 O at 1.82 to 2.09 Å. Those two atoms are 1.92 Å apart.", "atoms_as_element_x_y_z_spin": ["O 0.24 0.84 -0.38 0.12", "Al -0.24 -0.84 0.38 0.00", "O 1.01 0.94 -1.61 0.03", "O -1.54 -1.56 -0.66 0.00", "O 0.63 -1.73 1.77 0.01", "O -1.38 0.29 1.47 0.02", "O 1.13 -1.83 -0.84 0.00", "Y 2.35 2.17 -0.08 -0.01", "O 1.50 1.22 1.77 0.79", "Y -0.40 2.55 -2.34 0.00", "O 0.93 3.75 -0.86 0.00"]}, "spin_on_all_atoms_by_element": {"HSE06": {"Al": 0.0, "O": 1.03, "Y": -0.03}, "DD-PBE0": {"Al": 0.0, "O": 1.03, "Y": -0.03}, "r²SCAN": {"Al": 0.0, "O": 1.03, "Y": -0.03}, "PBEsol": {"Al": 0.0, "O": 1.02, "Y": -0.01}}, "isotopes": {"¹⁷O": {"I": "5/2", "γ/2π_MHz/T": -5.774, "Q_barn": -0.0256, "natural_abundance_percent": 0.038, "tests_on_radicals": {"with s-like spin": {"all_electron_a_in_HSE06_MHz": -275, "VASP's_error_percent": {"HSE06": 3, "r²SCAN": 15, "PBEsol": 6}}, "with pure p spin": {"all_electron_a_in_HSE06_MHz": -58.8, "VASP's_error_percent": {"HSE06": 5, "r²SCAN": 69, "PBEsol": 19}}, "VASP's_error_in_b_in_HSE06_percent": 2}}, "²⁷Al": {"I": "5/2", "γ/2π_MHz/T": 11.103, "Q_barn": 0.1466, "natural_abundance_percent": 100.0, "tests_on_radicals": {"with s-like spin": {"all_electron_a_in_HSE06_MHz": 640, "VASP's_error_percent": {"HSE06": -1, "r²SCAN": -5, "PBEsol": 0}}, "with pure p spin": {"all_electron_a_in_HSE06_MHz": -118, "VASP's_error_percent": {"HSE06": 4, "r²SCAN": 11, "PBEsol": -4}}, "VASP's_error_in_b_in_HSE06_percent": 0}}, "⁸⁹Y": {"I": "1/2", "γ/2π_MHz/T": -2.095, "natural_abundance_percent": 100.0, "tests_on_radicals": {"with pure d spin": "none", "with s-like spin": {"all_electron_a_in_HSE06_MHz": -782, "VASP's_error_percent": {"HSE06": 3, "r²SCAN": 4, "PBEsol": 3}}, "VASP's_error_in_b_in_HSE06_percent": 8}}}, "about_the_shells": "No symmetry was imposed on the runs. The approximate point group has those of the crystal's operations that keep the nearby atoms within 0.07 Å (0.2 Å in a flexible network, if its bonds match), and the main spins and their couplings within 15%, in HSE06 or on a mesh if one was run. Spins and tensors are averaged over it, since the supercell and its k-point often have less symmetry than the defect. Where they split like nuclei by more than that, the group found is too low. A shell is the nuclei of one element that lie about as far from the defect's middle and whose principal values match within about 5% of the largest, by symmetry or by chance. Its values are their mean, and its place, neighbours and axis are those of one of them. Only the defect's own atoms, those with the most spin and the most strongly coupled are given, and none that lies nearly as close to the defect's image in the next cell. The values are for one frozen structure, whose spin can be gathered on fewer atoms than ESR finds. A real centre that hops or tunnels between like distortions shows their average, and one on another of the host's sites may differ.", "approximate_point_group": "C1", "shells": [{"nucleus": "¹⁷O", "count": 1, "role": "the defect's own", "place_Å": "0.24 0.84 -0.38", "from_the_nearest_atom_with_the_most_spin_Å": 2.52, "neighbours": "1 O at 1.44 Å, 1 Al at 1.92 Å and 2 Y at 2.51 to 2.67 Å", "spin_on_each_atom": {"HSE06": 0.115, "DD-PBE0": 0.108, "r²SCAN": 0.154, "PBEsol": 0.185}, "spin_in_its_sphere_in_HSE06": {"s": 0.004, "p": 0.109}, "isotropic_a_MHz": {"HSE06": -23.8, "DD-PBE0": -24.2, "r²SCAN": -28.1, "PBEsol": -14.5}, "core's_part_of_a_in_HSE06_MHz": 18.9, "axial_b_MHz": {"HSE06": -22.0, "DD-PBE0": -20.7, "r²SCAN": -28.5, "PBEsol": -32.3}, "principal_values_in_HSE06_MHz": [-67.8, -2.18, -1.46], "axis_of_b_in_HSE06": "0.79 0.15 0.60", "quadrupole_coupling_eQVzz/h_MHz": {"HSE06": -17.6, "DD-PBE0": -17.7, "r²SCAN": -17.2, "PBEsol": -16.3}, "η_in_HSE06": 0.07}, {"nucleus": "²⁷Al", "count": 1, "role": "the defect's own", "place_Å": "-0.24 -0.84 0.38", "from_the_nearest_atom_with_the_most_spin_Å": 3.03, "neighbours": "5 O at 1.82 to 2.09 Å", "spin_on_each_atom": {"HSE06": -0.004, "DD-PBE0": -0.004, "r²SCAN": -0.004, "PBEsol": -0.003}, "spin_in_its_sphere_in_HSE06": {"s": -0.001, "p": -0.001, "d": -0.001}, "isotropic_a_MHz": {"HSE06": -4.91, "DD-PBE0": -4.73, "r²SCAN": -6.16, "PBEsol": -6.15}, "axial_b_MHz": {"HSE06": 0.44, "DD-PBE0": 0.46, "r²SCAN": 0.38, "PBEsol": 0.33}, "principal_values_in_HSE06_MHz": [-5.62, -5.09, -4.03], "axis_of_b_in_HSE06": "0.48 0.80 0.37", "quadrupole_coupling_eQVzz/h_MHz": {"HSE06": -6.8, "DD-PBE0": -6.81, "r²SCAN": -6.57, "PBEsol": -6.57}, "η_in_HSE06": 0.62}, {"nucleus": "¹⁷O", "count": 1, "role": "the one with the most spin in HSE06", "place_Å": "1.50 1.22 1.77", "neighbours": "3 Y at 2.25 to 2.34 Å and 1 O at 2.52 Å", "spin_on_each_atom": {"HSE06": 0.789, "DD-PBE0": 0.805, "r²SCAN": 0.676, "PBEsol": 0.552}, "spin_in_its_sphere_in_HSE06": {"s": 0.011, "p": 0.635}, "isotropic_a_MHz": {"HSE06": -43.2, "DD-PBE0": -44.1, "r²SCAN": -79.8, "PBEsol": -21.5}, "core's_part_of_a_in_HSE06_MHz": 100, "axial_b_MHz": {"HSE06": -117, "DD-PBE0": -120, "r²SCAN": -102, "PBEsol": -80.9}, "principal_values_in_HSE06_MHz": [-278, 74.7, 73.5], "axis_of_b_in_HSE06": "0.58 0.49 0.65", "quadrupole_coupling_eQVzz/h_MHz": {"HSE06": -13.8, "DD-PBE0": -14.1, "r²SCAN": -11.6, "PBEsol": -8.87}, "η_in_HSE06": 0.06}, {"nucleus": "¹⁷O", "count": 1, "place_Å": "3.36 3.28 1.57", "from_the_nearest_atom_with_the_most_spin_Å": 2.78, "neighbours": "4 Y at 2.23 to 2.33 Å", "spin_on_each_atom": {"HSE06": 0.036, "DD-PBE0": 0.035, "r²SCAN": 0.047, "PBEsol": 0.054}, "spin_in_its_sphere_in_HSE06": {"s": 0.001, "p": 0.035}, "isotropic_a_MHz": {"HSE06": -6.41, "DD-PBE0": -6.62, "r²SCAN": -7.61, "PBEsol": -3.33}, "core's_part_of_a_in_HSE06_MHz": 5.61, "axial_b_MHz": {"HSE06": -6.73, "DD-PBE0": -6.54, "r²SCAN": -8.09, "PBEsol": -8.53}, "principal_values_in_HSE06_MHz": [-19.9, 0.35, 0.27], "axis_of_b_in_HSE06": "0.58 0.74 -0.35", "quadrupole_coupling_eQVzz/h_MHz": {"HSE06": 0.61, "DD-PBE0": 0.62, "r²SCAN": 0.7, "PBEsol": 0.62}, "η_in_HSE06": 0.67}, {"nucleus": "¹⁷O", "count": 1, "place_Å": "1.01 0.94 -1.61", "from_the_nearest_atom_with_the_most_spin_Å": 3.42, "neighbours": "1 O at 1.44 Å and 3 Y at 2.24 to 2.37 Å", "spin_on_each_atom": {"HSE06": 0.03, "DD-PBE0": 0.026, "r²SCAN": 0.059, "PBEsol": 0.088}, "spin_in_its_sphere_in_HSE06": {"p": 0.025}, "isotropic_a_MHz": {"HSE06": -2.45, "DD-PBE0": -2.28, "r²SCAN": -6.51, "PBEsol": -2.78}, "core's_part_of_a_in_HSE06_MHz": 4.47, "axial_b_MHz": {"HSE06": -7.1, "DD-PBE0": -6.43, "r²SCAN": -11.8, "PBEsol": -15.6}, "principal_values_in_HSE06_MHz": [-16.7, 5.97, 3.34], "axis_of_b_in_HSE06": "0.62 0.19 0.76", "quadrupole_coupling_eQVzz/h_MHz": {"HSE06": -18.0, "DD-PBE0": -18.1, "r²SCAN": -17.7, "PBEsol": -16.6}, "η_in_HSE06": 0.08}, {"nucleus": "¹⁷O", "count": 1, "place_Å": "-1.38 0.29 1.47", "from_the_nearest_atom_with_the_most_spin_Å": 3.04, "neighbours": "1 Al at 1.94 Å and 3 Y at 2.33 to 2.51 Å", "spin_on_each_atom": {"HSE06": 0.016, "DD-PBE0": 0.015, "r²SCAN": 0.022, "PBEsol": 0.028}, "spin_in_its_sphere_in_HSE06": {"p": 0.015}, "isotropic_a_MHz": {"HSE06": -2.43, "DD-PBE0": -2.43, "r²SCAN": -3.25, "PBEsol": -1.73}, "core's_part_of_a_in_HSE06_MHz": 2.46, "axial_b_MHz": {"HSE06": -3.19, "DD-PBE0": -3.07, "r²SCAN": -4.02, "PBEsol": -4.63}, "principal_values_in_HSE06_MHz": [-8.81, 0.84, 0.69], "axis_of_b_in_HSE06": "0.89 0.40 -0.22", "quadrupole_coupling_eQVzz/h_MHz": {"HSE06": -2.16, "DD-PBE0": -2.16, "r²SCAN": -1.94, "PBEsol": -1.89}, "η_in_HSE06": 0.3}, {"nucleus": "⁸⁹Y", "count": 1, "place_Å": "2.35 2.17 -0.08", "from_the_nearest_atom_with_the_most_spin_Å": 2.25, "neighbours": "7 O at 2.23 to 2.51 Å", "spin_on_each_atom": {"HSE06": -0.012, "DD-PBE0": -0.012, "r²SCAN": -0.012, "PBEsol": -0.009}, "spin_in_its_sphere_in_HSE06": {"s": -0.001, "p": -0.006, "d": -0.014, "f": -0.001}, "isotropic_a_MHz": {"HSE06": 6.0, "DD-PBE0": 6.1, "r²SCAN": 5.49, "PBEsol": 4.07}, "axial_b_MHz": {"HSE06": 0.26, "DD-PBE0": 0.27, "r²SCAN": 0.3, "PBEsol": 0.2}, "principal_values_in_HSE06_MHz": [6.53, 5.83, 5.65], "axis_of_b_in_HSE06": "-0.49 -0.42 0.76"}, {"nucleus": "⁸⁹Y", "count": 1, "place_Å": "-0.37 1.75 3.02", "from_the_nearest_atom_with_the_most_spin_Å": 2.32, "neighbours": "6 O at 2.22 to 2.36 Å", "spin_on_each_atom": {"HSE06": -0.007, "DD-PBE0": -0.007, "r²SCAN": -0.007, "PBEsol": -0.006}, "spin_in_its_sphere_in_HSE06": {"s": -0.001, "p": -0.004, "d": -0.008}, "isotropic_a_MHz": {"HSE06": 5.58, "DD-PBE0": 5.66, "r²SCAN": 5.39, "PBEsol": 4.15}, "axial_b_MHz": {"HSE06": 0.15, "DD-PBE0": 0.16, "r²SCAN": 0.17, "PBEsol": 0.08}, "principal_values_in_HSE06_MHz": [5.88, 5.54, 5.33], "axis_of_b_in_HSE06": "0.77 0.10 -0.63"}], "agreement_between_methods": {"about": "Each is against HSE06. The overlap is 1 − Σ|s − s′|/Σ(|s| + |s′|) over all atoms, and is 1 where their spins are the same. The counts and the mean are over the shells above that have a principal value of 5 MHz or more in HSE06, and the mean is of the changes' sizes, in the principal value whose axis lies nearest to that of HSE06's largest. DD-PBE0 has nearly HSE06's share of exact exchange in this host, so their agreement is little test.", "DD-PBE0": {"overlap_of_the_atoms'_spins": 0.98, "shells_with_the_same_sign_of_a": "8 of 8", "same_strongest_shell": true, "mean_change_in_the_largest_principal_value_percent": 3}, "r²SCAN": {"overlap_of_the_atoms'_spins": 0.89, "shells_with_the_same_sign_of_a": "8 of 8", "same_strongest_shell": true, "mean_change_in_the_largest_principal_value_percent": 24}, "PBEsol": {"overlap_of_the_atoms'_spins": 0.78, "shells_with_the_same_sign_of_a": "8 of 8", "same_strongest_shell": true, "mean_change_in_the_largest_principal_value_percent": 33}}, "host_crystal": {"space_group": "Ia-3", "primitive_cell_Å": ["5.3045 5.3045 5.3045", "5.3045 -5.3045 -5.3045", "-5.3045 5.3045 -5.3045"], "supercell_matrix": [[-1, 1, 0], [0, -1, 1], [1, 2, 1]], "nearest_image_Å": 15}, "run_times": ["a rough start in PBEsol or PBEsol+U, an HSE06 relaxation, and the couplings in HSE06 and then in the three other methods, in VASP (161 atoms): 5,886 s on 32 vCPUs (Intel Xeon)."]}